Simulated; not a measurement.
{"formula": "Cd4ZnO5", "space_group": "I4", "property": "spin–orbit splittings at the band edges", "method": {"name": "r²SCAN with spin–orbit coupling", "program": "dft", "known_error": "In our tests on 11 semiconductors with no atom heavier than tellurium, r²SCAN's split-off energies were typically 5% under the measured ones (in Carrier and Wei, arXiv:cond-mat/0403409), while its gaps are usually too narrow, and its spin splittings have had only one test against measurement (Sakano et al., arXiv:1205.3005)."}, "notes": ["The bands, and so the gap, were made self-consistent with spin–orbit coupling, with no atom moved.", "Coordinates of k are in the reciprocal axes of the conventional cell.", "The remaining notes are on the crystal's structure and ground state.", "The gap of an oxide of Zn, Cd, In or tetravalent Sn in r²SCAN is often half the real one."], "structure": {"cell": {"a": 7.285, "c": 4.677}, "sites": [["Cd", "8c", 0.0985, 0.2977, 0], ["Zn", "2a", 0, 0, 0.4823], ["O", "2a", 0, 0, 0.0239], ["O", "8c", 0.0885, 0.2823, 0.5037]], "relaxed_in": "r²SCAN", "starting_structure": "a calculated one from the Alexandria database"}, "values": {"r²SCAN_gap_without_the_coupling_eV": 0.21, "r²SCAN_gap_with_the_coupling_eV": 0.2, "valence_top_at": "zone-boundary point k = (0.5, 0, 0.5)", "conduction_bottom_at": "Γ", "valence_spin_splitting_meV": 0, "valence_spin_splitting_coefficient_α_eV_Å": "under 0.05", "conduction_spin_splitting_meV": 0, "conduction_spin_splitting_coefficient_α_eV_Å": "under 0.05"}, "measured": ["Measured on Cd0.8Zn0.2O (alloy, Fm-3m): optical gap 2.52 eV (film, Optical gap)."], "ground_state": {"method": "r²SCAN", "program": "dft", "energy_above_hull_meV_per_atom": 51, "magnetic_order": "none"}, "notes_on_the_results": {"notes": ["Without the coupling, neither edge is a threefold level that lies clear of the other bands, so no split-off energy is given.", "Spins at the valence edge: the band's two branches lie within 1 meV of each other. Near the zone-boundary point k = (0.5, 0, 0.5) they have no splitting that is linear in k, or one with a coefficient under 0.05 eV Å.", "Spins at the conduction edge: the band's two branches lie within 1 meV of each other. Near Γ they have no splitting that is linear in k, or one with a coefficient under 0.05 eV Å."]}, "run_times": {"this_property": ["r²SCAN+SOC single point with band energies (10 atoms, 160 k-points, with a search for the band edges over many further k-points): 22 s on 16 vCPUs (AMD EPYC)."]}}